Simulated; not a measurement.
{"material": "amorphous SiO₂/largely crystalline HfO₂ with an oxide layer of 75% Ti and 25% Pr", "family": "dipole layers between amorphous silica and largely crystalline hafnia", "design": {"dopant": "Ti", "codopant": "Pr", "share": 25}, "added_cations_1e14_per_cm2": {"Pr": 1.81, "Ti": 5.44}, "method": "Learned potentials made this structure. NEP89 quenched the two films, and PET-MAD relaxed them, and then, with every mass set to 25 u, melted the middle of the stack at 5000 K, held it at 3200 K for 4.5 ps, cooled it to 1400 K in 9 ps and then to 100 K, and relaxed it. r²SCAN in our DFT code at 500 eV (PAW, Γ point, dipole correction) then relaxed it for up to 12 steps, towards 0.12 eV/Å. Atoms tagged 0 stayed where the potentials put them, and those tagged 2 moved as one body. The undoped stacks' and crystalline oxides' values were calculated beforehand in our DFT code, with the same PAW files. A threshold shift is the vacuum step of a blank, which is the same stack with a layer of HfO₂, less this stack's. The learned potential is poor for open 4f shells, so it melted La in place of Pr, and only the DFT relaxation tells the two apart. There Pr is trivalent, with its 4f electrons held in the core, so their levels are left out of the gap.", "check_against_measurements": "This method missed its check: for six elements, differences between mean shifts were 0.32 V off, where 0.25 was allowed and predicting no change gives 0.44. That supports a large change's direction, and not its size. The other quantities are unchecked. No measured shift was compared for Pr. Measured with Ti alone, in other stacks: about +0.25 V for 1 nm of its oxide (Maeng et al., Applied Physics Letters 96, 082905, 2010).", "limits": "There is no silicon channel, gate metal or fixed charge, and the layer was put at the interface by hand. The potentials have no explicit long-range electrostatics. PET-MAD's energies favour large dipoles more than r²SCAN's do, so it probably exaggerates differences between layers. The slab's free faces can set its gap. The melt's height is fixed by an assumed volume for each oxide, which the added thickness mostly repeats.", "note": "This is one small glass. Its step scatters from glass to glass by 0.6 to 1.2 V, depending on the layer, so only the mean of many is a prediction. A state's shares are as our DFT code divides it among the atoms, and another division would give other shares.", "caution": "Some of these results are doubtful; see the notes after them.", "zero_of_the_shifts": "The blank only adds HfO₂ to HfO₂, which should shift nothing, yet its vacuum step lies 0.26 ± 0.05 V from that of the stack with no layer, for an unknown cause. So the zero of these shifts is unsure by about that much, and those from the blank were mostly more negative than the measured ones. This layer's mean shift is negative from the blank and positive from the stack with no layer, so the calculation doesn't show which way it moves a threshold.", "threshold_shift_of_all_cells_V": {"mean": -0.144, "standard_error": 0.068, "cells": 127, "mean_from_the_stack_with_no_layer": 0.122}, "r2SCAN": {"vacuum_step_hafnia_less_silica_eV": -1.34, "slab_gap_eV": 3.687, "highest_filled_state_shares": {"O": 0.95, "Si": 0.0, "Hf": 0.05, "Ti": 0.0, "Pr": 0.0}, "lowest_empty_state_shares": {"O": 0.19, "Si": 0.02, "Hf": 0.0, "Ti": 0.78, "Pr": 0.0}, "threshold_shift_V": -0.663, "largest_force_left_eV_per_angstrom": 0.096, "dopants": {"Pr": {"effective_coordination_number": 6.29, "oxygen_bond_angstrom": 2.488, "share_of_its_oxygens_on_Si": 0.54, "share_of_its_oxygens_on_Hf": 0.31}, "Ti": {"effective_coordination_number": 4.27, "oxygen_bond_angstrom": 1.856, "share_of_its_oxygens_on_Si": 0.59, "share_of_its_oxygens_on_Hf": 0.27}}, "Si_O_Si_bridges": 40, "oxygens_on_one_Si": 16, "O_O_bonds": 0}, "structure_from_the_learned_potentials": {"cell_angstrom": [10.5, 10.5, 30.0], "elements": "O O Si O Si Si Si O O O O Si O O O O O O O Si O Si O Si O Si Si O O Si O Si O O O O O Si O O Si O Si Si O O Si O O O O Si Si O O O Si O Si O O O O O O O O Si O Si Si O Hf O O Hf O Hf O O Hf O Hf O O O O O Hf Hf O O Hf O O O O Hf O O Hf O O O O O O O Hf Hf O O O O Hf O Hf O Hf Hf O O Hf Hf Hf O O Hf O O Hf O Hf O O O O Hf O Hf O O O O Ti O O O Pr O O Pr O O O Ti O O O O O O Ti O Ti Ti Ti", "tags": "01110001101101101001010101101101101111000100010111111011000110001001110122111111122221211221121121211211112212212122222112221121222221112211212111111111111111111111111", "positions_angstrom": [[1.367, 3.552, 9.355], [0.308, 5.95, 12.837], [6.761, 5.055, 9.833], [4.91, 1.789, 13.267], [2.68, 0.043, 7.56], [1.785, 3.06, 7.859], [7.221, 2.867, 6.244], [4.739, 8.728, 13.48], [9.559, 7.761, 11.649], [1.906, 1.447, 7.792], [6.446, 8.974, 11.522], [4.883, 9.084, 11.918], [5.672, 4.278, 8.947], [6.695, 9.66, 19.065], [5.771, 6.023, 10.743], [3.459, 10.0, 8.906], [3.393, 4.795, 10.964], [0.466, 3.497, 6.934], [2.461, 7.602, 8.886], [2.011, 4.343, 16.068], [6.526, 1.433, 5.843], [4.488, 7.28, 14.197], [8.234, 2.994, 7.596], [7.407, 10.138, 10.877], [9.153, 5.465, 6.866], [4.646, 5.429, 11.802], [0.814, 4.534, 13.373], [6.089, 9.77, 7.077], [1.975, 4.739, 14.481], [7.582, 10.183, 15.418], [8.081, 5.749, 9.184], [10.238, 9.181, 11.134], [1.22, 3.71, 12.04], [5.876, 3.805, 6.457], [3.637, 7.734, 15.537], [0.763, 9.707, 12.256], [5.66, 4.493, 12.693], [2.266, 3.6, 10.804], [10.291, 7.312, 8.179], [7.688, 7.738, 7.654], [4.943, 3.433, 7.768], [2.418, 0.924, 13.229], [8.811, 6.591, 7.987], [9.366, 3.856, 6.714], [3.839, 0.305, 6.412], [3.893, 8.165, 11.01], [5.399, 0.698, 6.809], [3.155, 2.267, 11.092], [7.446, 3.961, 10.828], [3.512, 3.794, 16.344], [3.988, 6.344, 12.979], [9.407, 6.752, 12.931], [7.254, 4.259, 12.385], [5.242, 8.067, 8.867], [6.89, 1.03, 11.538], [1.167, 2.9, 16.29], [3.756, 8.474, 9.438], [8.5, 3.417, 5.324], [6.584, 8.789, 8.244], [4.296, 0.027, 11.566], [9.189, 7.261, 14.444], [1.533, 9.385, 7.264], [3.312, 3.668, 7.557], [7.314, 9.8, 9.293], [7.615, 10.27, 13.787], [0.505, 9.265, 9.656], [5.182, 1.82, 7.999], [1.162, 10.479, 13.624], [10.111, 3.81, 14.214], [3.679, 1.308, 12.308], [1.046, 8.33, 8.442], [8.991, 10.186, 11.126], [8.439, 9.668, 23.141], [4.941, 0.604, 24.668], [10.188, 1.363, 19.003], [1.295, 0.067, 19.281], [10.366, 6.746, 18.886], [4.859, 5.435, 19.271], [9.975, 9.338, 19.004], [6.735, 4.506, 19.115], [10.236, 2.778, 20.548], [10.186, 5.536, 22.86], [1.434, 4.417, 23.145], [3.189, 0.28, 22.857], [3.187, 5.528, 22.85], [1.225, 9.387, 20.974], [10.189, 0.286, 22.849], [6.236, 3.864, 16.434], [1.483, 5.448, 19.198], [6.688, 7.004, 24.242], [1.436, 0.602, 24.67], [2.826, 1.448, 18.664], [4.828, 0.082, 19.065], [1.434, 3.044, 24.62], [8.934, 10.23, 16.307], [10.237, 4.161, 19.037], [4.933, 3.046, 24.623], [8.642, 5.416, 19.024], [3.186, 3.002, 22.663], [6.708, 1.106, 15.501], [6.781, 2.942, 20.503], [8.436, 5.856, 24.676], [1.428, 6.865, 20.799], [8.439, 1.608, 20.919], [8.244, 6.931, 20.317], [3.137, 9.555, 19.422], [10.187, 8.259, 22.663], [6.687, 8.257, 22.659], [6.648, 8.221, 20.571], [10.188, 7.006, 24.248], [4.938, 5.855, 24.665], [4.957, 4.145, 20.995], [10.189, 3.01, 22.662], [8.491, 4.156, 20.972], [3.188, 7.001, 24.238], [3.188, 8.254, 22.654], [10.189, 1.752, 24.243], [6.689, 0.285, 22.852], [6.689, 1.75, 24.247], [3.18, 2.74, 20.526], [5.11, 1.578, 17.552], [8.439, 0.603, 24.669], [1.438, 9.668, 23.141], [3.188, 1.751, 24.248], [10.162, 7.981, 20.534], [4.995, 1.67, 20.358], [8.437, 8.298, 24.615], [3.185, 7.952, 20.584], [4.937, 8.296, 24.612], [8.44, 3.044, 24.617], [4.937, 4.413, 23.144], [6.689, 5.532, 22.853], [8.438, 4.42, 23.147], [1.474, 5.457, 17.076], [6.848, 8.867, 16.037], [5.064, 6.88, 20.684], [1.44, 8.296, 24.614], [4.939, 9.667, 23.141], [4.995, 9.426, 21.007], [8.484, 0.291, 19.414], [1.44, 5.855, 24.671], [1.471, 4.14, 20.951], [6.683, 3.006, 22.666], [1.502, 9.454, 17.396], [10.163, 2.378, 15.377], [8.676, 2.82, 16.307], [8.415, 9.395, 21.031], [3.176, 6.649, 19.002], [9.994, 8.139, 16.645], [8.532, 6.155, 17.171], [3.066, 0.756, 15.88], [7.704, 5.22, 15.339], [7.608, 3.05, 13.404], [4.448, 9.372, 17.263], [5.785, 6.861, 18.029], [3.458, 2.091, 17.009], [1.529, 9.325, 14.716], [0.034, 0.965, 14.265], [3.252, 4.105, 19.037], [8.151, 5.603, 12.78], [1.486, 1.588, 20.771], [5.755, 6.69, 15.022], [2.773, 9.486, 16.145], [7.34, 1.888, 18.715], [5.417, 7.917, 16.641], [6.711, 1.388, 13.328], [6.874, 2.353, 16.906]]}, "structure_after_r2SCAN": {"cell_angstrom": [10.5, 10.5, 30.0], "elements": "O O Si O Si Si Si O O O O Si O O O O O O O Si O Si O Si O Si Si O O Si O Si O O O O O Si O O Si O Si Si O O Si O O O O Si Si O O O Si O Si O O O O O O O O Si O Si Si O Hf O O Hf O Hf O O Hf O Hf O O O O O Hf Hf O O Hf O O O O Hf O O Hf O O O O O O O Hf Hf O O O O Hf O Hf O Hf Hf O O Hf Hf Hf O O Hf O O Hf O Hf O O O O Hf O Hf O O O O Ti O O O Pr O O Pr O O O Ti O O O O O O Ti O Ti Ti Ti", "tags": "01110001101101101001010101101101101111000100010111111011000110001001110122111111122221211221121121211211112212212122222112221121222221112211212111111111111111111111111", "positions_angstrom": [[1.367, 3.552, 9.355], [0.246, 5.961, 12.552], [6.763, 5.059, 9.821], [4.927, 1.801, 13.245], [2.68, 0.043, 7.56], [1.785, 3.06, 7.859], [7.221, 2.867, 6.244], [4.777, 8.767, 13.454], [9.449, 7.845, 11.568], [1.906, 1.447, 7.792], [6.497, 9.007, 11.527], [4.929, 9.116, 11.891], [5.672, 4.278, 8.947], [6.81, 9.828, 18.895], [5.781, 6.039, 10.722], [3.459, 10.0, 8.906], [3.376, 4.846, 10.938], [0.466, 3.497, 6.934], [2.461, 7.602, 8.886], [2.029, 4.503, 15.918], [6.526, 1.433, 5.843], [4.554, 7.314, 14.17], [8.234, 2.994, 7.596], [7.428, 10.186, 10.859], [9.153, 5.465, 6.866], [4.647, 5.447, 11.771], [0.787, 4.624, 13.239], [6.089, 9.77, 7.077], [1.916, 4.948, 14.349], [7.7, 10.277, 15.316], [8.081, 5.749, 9.184], [10.212, 9.235, 11.103], [1.265, 3.678, 12.026], [5.876, 3.805, 6.457], [3.705, 7.78, 15.503], [0.725, 9.7, 12.252], [5.638, 4.465, 12.631], [2.292, 3.611, 10.777], [10.291, 7.312, 8.179], [7.688, 7.738, 7.654], [4.943, 3.433, 7.768], [2.446, 0.914, 13.12], [8.811, 6.591, 7.987], [9.366, 3.856, 6.714], [3.839, 0.305, 6.412], [3.914, 8.189, 11.012], [5.399, 0.698, 6.809], [3.226, 2.305, 11.033], [7.46, 3.963, 10.801], [3.525, 3.922, 16.132], [4.042, 6.374, 12.966], [9.38, 6.794, 12.81], [7.238, 4.287, 12.345], [5.242, 8.067, 8.867], [6.889, 1.087, 11.482], [1.162, 3.082, 16.134], [3.756, 8.474, 9.438], [8.5, 3.417, 5.324], [6.584, 8.789, 8.244], [4.361, 0.057, 11.502], [9.288, 7.268, 14.344], [1.533, 9.385, 7.264], [3.312, 3.668, 7.557], [7.314, 9.8, 9.293], [7.716, 10.349, 13.687], [0.505, 9.265, 9.656], [5.182, 1.82, 7.999], [1.174, 10.524, 13.569], [10.077, 3.94, 14.104], [3.726, 1.328, 12.246], [1.046, 8.33, 8.442], [9.016, 10.295, 11.063], [8.549, 9.849, 22.974], [5.051, 0.784, 24.502], [10.284, 1.539, 18.843], [1.392, 0.244, 19.119], [10.471, 6.924, 18.738], [4.977, 5.627, 19.169], [10.069, 9.509, 18.838], [6.839, 4.68, 18.968], [10.341, 2.951, 20.382], [10.296, 5.717, 22.693], [1.544, 4.598, 22.978], [3.299, 0.461, 22.69], [3.297, 5.708, 22.684], [1.324, 9.572, 20.805], [10.299, 0.466, 22.682], [6.253, 3.998, 16.315], [1.605, 5.639, 19.054], [6.799, 7.184, 24.075], [1.547, 0.783, 24.503], [2.87, 1.669, 18.475], [4.961, 0.247, 18.905], [1.544, 3.225, 24.453], [9.048, 10.325, 16.202], [10.351, 4.34, 18.888], [5.044, 3.226, 24.457], [8.754, 5.587, 18.898], [3.296, 3.182, 22.496], [6.805, 1.182, 15.402], [6.882, 3.115, 20.345], [8.546, 6.036, 24.509], [1.545, 7.054, 20.639], [8.539, 1.789, 20.751], [8.364, 7.109, 20.183], [3.258, 9.791, 19.308], [10.297, 8.439, 22.496], [6.798, 8.438, 22.492], [6.752, 8.376, 20.398], [10.298, 7.187, 24.081], [5.048, 6.035, 24.498], [5.062, 4.325, 20.841], [10.299, 3.19, 22.495], [8.601, 4.333, 20.805], [3.299, 7.181, 24.071], [3.298, 8.434, 22.488], [10.299, 1.933, 24.076], [6.8, 0.465, 22.685], [6.799, 1.931, 24.08], [3.271, 2.927, 20.351], [5.164, 1.704, 17.371], [8.549, 0.783, 24.502], [1.548, 9.848, 22.974], [3.298, 1.931, 24.081], [10.266, 8.168, 20.375], [5.082, 1.864, 20.166], [8.547, 8.478, 24.448], [3.292, 8.148, 20.423], [5.047, 8.476, 24.446], [8.55, 3.225, 24.45], [5.047, 4.593, 22.978], [6.799, 5.712, 22.686], [8.548, 4.6, 22.98], [1.548, 5.634, 16.938], [6.952, 8.969, 15.927], [5.152, 7.057, 20.591], [1.55, 8.477, 24.447], [5.049, 9.847, 22.974], [5.129, 9.611, 20.838], [8.588, 0.458, 19.253], [1.55, 6.036, 24.504], [1.585, 4.323, 20.787], [6.793, 3.186, 22.499], [1.634, 9.496, 17.321], [10.176, 2.499, 15.257], [8.702, 2.985, 16.194], [8.514, 9.579, 20.865], [3.306, 6.854, 18.841], [10.12, 8.212, 16.517], [8.645, 6.286, 17.039], [3.097, 0.844, 15.752], [7.837, 5.274, 15.227], [7.628, 3.107, 13.378], [4.552, 9.505, 17.126], [5.97, 7.113, 18.036], [3.516, 2.217, 16.817], [1.526, 9.386, 14.685], [0.084, 1.08, 14.169], [3.37, 4.312, 18.88], [8.089, 5.67, 12.726], [1.59, 1.765, 20.613], [5.845, 6.76, 14.987], [2.864, 9.56, 16.049], [7.39, 2.042, 18.569], [5.54, 8.033, 16.563], [6.74, 1.442, 13.27], [6.904, 2.492, 16.776]]}, "notes_on_the_results": {"known_limit": "Where our DFT code holds a lanthanide's 4f shell in the core, it uses pslibrary's PAW files with an added f projector. That projector was set by agreement with VASP, so a repeat in VASP isn't wholly independent. "}, "run_times": ["melt and quench of 2 cells with the learned potential PET-MAD, 64 runs (167 atoms): 2,218 to 6,392 s each on 4 vCPUs (AMD EPYC, Intel Xeon).", "r²SCAN relaxation in our DFT code, 128 runs (167 atoms): 130 to 1,013 s each on 16 vCPUs (AMD EPYC, Intel Xeon).", "HSE06 single point in our DFT code, 4 runs (167 atoms): 500 to 757 s each on 16 vCPUs (AMD EPYC)."]}